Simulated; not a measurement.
{"formula": "La2CoPdO6", "space_group": "P2_1/c", "property": "effective masses", "method": {"name": "r²SCAN+U without spin–orbit coupling or phonons, as the bare bands' conductivity masses, averaged over each edge's carriers at 300 K", "program": "The DFT code and BoltzTraP2 26.3.1", "known_error": "We have no test on magnets, whose masses depend strongly on the functional and the U."}, "notes": ["A carrier's mass is the harmonic mean over directions.", "The distance to the next band is the least at one k-point, among the states within 0.1 eV of the edge.", "The moments are held in their order, which a real crystal may have lost at 300 K. Another order, even of nearly the same energy, can halve or double a heavy mass.", "These masses can depend strongly on the U, and with the same U two codes differed by a quarter in one of our tests. Real carriers in such a crystal may hop as small polarons, which are left out.", "The remaining notes are on the crystal's structure and ground state.", "In our tests on oxides, the gap in r²SCAN with a U missed measured ones by 0.5 eV on average, and was about as often too wide as too narrow.", "r²SCAN+U can choose the wrong magnetic order, or give one to a crystal that really has none."], "values": {"electron_mass_mₑ": 2.9, "electron_masses_by_direction_mₑ": {"at 6° from c": 2.5, "along b": 2.8, "at 6° from the normal to the bc plane": 3.4}, "electron_density_of_states_mass_mₑ": 5.4, "effective_density_of_conduction_states_at_300_K_per_cm3": 3.2e+20, "distance_to_the_next_conduction_band_of_its_spin_eV": 0.0, "hole_mass_mₑ": 1.5, "hole_masses_by_direction_mₑ": {"at 7° from the normal to the ab plane": 0.84, "along b": 2.2, "at 7° from a": 2.6}, "hole_density_of_states_mass_mₑ": 1.6, "effective_density_of_valence_states_at_300_K_per_cm3": 5.1e+19, "distance_to_the_next_valence_band_of_its_spin_eV": 0.05}, "structure": {"cell": {"a": 5.567, "b": 5.666, "c": 9.663, "beta": 125.21}, "sites": [["La", "4e", 0.24, 0.0439, 0.7501], ["Co", "2a", 0, 0, 0], ["Pd", "2d", 0.5, 0, 0.5], ["O", "4e", 0.1654, 0.2054, 0.4561], ["O", "4e", 0.2484, 0.7121, 0.4537], ["O", "4e", 0.336, 0.0214, 0.2518]], "relaxed_in": "r²SCAN+U (U = 2.3 eV on Co)", "starting_structure": "a calculated one from the Alexandria database"}, "ground_state": {"method": "r²SCAN+U", "program": "dft", "energy_above_hull_meV_per_atom": 0, "magnetic_order": "antiferromagnetic"}, "notes_on_the_results": {"notes": ["The magnetic cell is twice as large as the crystal's primitive cell. That folds the bands, so the next band can be the same one, brought from another wavevector."]}, "run_times": {"this_property": ["r²SCAN+U single point with band energies, 8 runs (40 atoms, 80 k-points, spin-polarised): from 70 s (bands at 23 k-points) to 3.9 min (bands at 262 k-points) on 16 vCPUs (AMD EPYC), summing to 21 min.", "BoltzTraP2, band interpolation and Boltzmann transport (40 atoms, 26 bands, 559 irreducible k-points): 48 s on 4 vCPUs (Intel Xeon).", "Together these used 5.7 vCPU-hours."]}}